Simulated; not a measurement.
{"formula": "MnIn2Br4", "space_group": "Fddd", "property": "refractive index and optical absorption", "method": {"name": "r²SCAN+U+rVV10 by independent particles, moved to HSE06's gap, without excitons, local fields, phonons or spin–orbit coupling", "program": "dft", "known_error": "We have no test on magnets, and in our tests on 54 other crystals with direct gaps over 1.2 eV, it missed the refractive index measured below the gap by 3% on average."}, "notes": ["In a magnet one shift for all transitions is crude, and those within an ion's own shell, which colour many such crystals, are missing.", "Spin–orbit coupling, which is left out, may change the gap and this spectrum.", "The onsets share the error of HSE06's gap. We have no test on such magnets, and in our tests on 44 magnetic insulators of 3d metals HSE06 missed the measured gap by 0.7 eV on average.", "The remaining notes are on the crystal's structure and ground state.", "In our tests on five chlorides and bromides, the gap in r²SCAN with a U was up to 1.5 eV too narrow.", "r²SCAN+U+rVV10 can choose the wrong magnetic order, or give one to a crystal that really has none."], "caution": "Some of these results are doubtful; see the notes after them.", "structure": {"origin_choice": 2, "cell": {"a": 8.78, "b": 12.785, "c": 17.982}, "sites": [["Mn", "8a", 0.125, 0.125, 0.125], ["In", "16f", 0.125, 0.4511, 0.125], ["Br", "32h", 0.0252, 0.2506, 0.4533]], "relaxed_in": "r²SCAN+U+rVV10 (U = 1.7 eV on Mn)", "starting_structure": "a calculated one from the Alexandria database"}, "values": {"refractive_index_at_long_wavelengths": 2.03, "electronic_permittivity": 4.13, "refractive_index_at_589_nm": 2.14, "refractive_index_at_589_nm_by_polarisation": {"along a": 2.08, "along b": 2.14, "along c": 2.19}, "birefringence_at_long_wavelengths": 0.088, "birefringence_at_589_nm": 0.107, "abbe_number": 13, "onset_of_direct_absorption_at_1_per_μm_eV": 3.51, "onset_above_band_gap_eV": 0.13, "onset_of_direct_absorption_at_10_per_μm_eV": 3.79, "direct_absorption_at_589_nm_per_μm": 0, "efficiency_of_an_ideal_solar_cell_0.5_μm_thick_by_direct_absorption_percent": 1.3}, "ground_state": {"method": "r²SCAN+U+rVV10", "program": "dft", "energy_above_hull_meV_per_atom": 94, "magnetic_order": "antiferromagnetic"}, "notes_on_the_results": {"notes": ["Every transition is moved up by 0.52 eV, which makes the least direct gap 3.39 eV, as in HSE06. That is also its band gap.", "The transition across r²SCAN+U+rVV10's least direct gap is weak: its Kane energy 2|p|²/m is 0.25 eV, as a mean over polarisations (0.00 along a, 0.00 along b and 0.76 along c). The first transition at that point whose mean Kane energy is 1 eV or more lies 0.43 eV higher.", "Some polarisation reaches 1 per μm at 3.42 eV, and at 3.58 eV all of them do, a spread of 0.16 eV. By axis, it is first reached at 3.58 eV along a, 3.56 eV along b and 3.42 eV along c.", "Up to 10 eV, the mean ε₂, smoothed by 0.1 eV, has a peak of 6.3 at 5.6 eV.", "The order of its spins splits polarisations that the given structure makes alike, so the spread of the onsets is unsure, and the birefringence may owe something to that order."]}, "run_times": {"this_property": ["HSE06 single point with band energies (28 atoms, 6 k-points, bands at 8 k-points, spin-polarised): 66 s on 32 vCPUs (Intel Xeon).", "r²SCAN+U+rVV10 single point with independent-particle optics (28 atoms, 48 k-points, 12-point k-mesh for the optics, 328 bands, k·p interpolation between the k-points, spin-polarised): 4.8 min on 16 vCPUs (Intel Xeon).", "r²SCAN+U+rVV10 single point with independent-particle optics (28 atoms, 48 k-points, 1 k-point for the optics, 88 empty bands, spin-polarised): 1.9 min on 16 vCPUs (Intel Xeon).", "Together these used 2.4 vCPU-hours."]}}